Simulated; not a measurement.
{"formula": "LiBeInBr4", "space_group": "P2_1/m", "property": "band gap", "method": {"name": "HSE06, without phonons or spin–orbit coupling, but for the values that name the coupling", "program": "dft"}, "notes": ["HSE06's band edges were sought on its k-mesh, at points where the ground state's bands lie at or near their edges, and where its own levels pointed to a narrower gap. So a place that symmetry doesn't fix is usually taken from those bands, and is only rough.", "Coordinates of k are in the reciprocal axes of the conventional cell."], "caution": "The crystal's structure or ground state is in some doubt; see the notes after the results.", "structure": {"cell": {"a": 6.213, "b": 7.197, "c": 8.752, "beta": 107.89}, "sites": [["Li", "2e", 0.2233, 0.25, 0.3835], ["Be", "2e", 0.6923, 0.25, 0.3129], ["In", "2e", 0.2703, 0.25, 0.9196], ["Br", "2e", 0.8606, 0.25, 0.1246], ["Br", "2e", 0.9487, 0.25, 0.5462], ["Br", "4f", 0.468, 0.0083, 0.2788]], "relaxed_in": "r²SCAN+rVV10", "starting_structure": "a calculated one from the Alexandria database"}, "values": {"band_gap_eV": 4.17, "gap_type": "indirect", "valence_top_at": "near k = (0, 0.33, 0.5)", "conduction_bottom_at": "near k = (0.34, 0.47, 0.02)", "least_direct_gap_eV": 4.48, "least_direct_gap_at": "near k = (0.11, 0.4, 0.33)", "band_gap_with_spin_orbit_eV": 4.11}, "ground_state": {"method": "r²SCAN+rVV10", "program": "dft", "energy_above_hull_meV_per_atom": 34, "band_gap_eV": 3.66, "magnetic_order": "none"}, "notes_on_the_results": {"notes": ["The gap with spin–orbit coupling is HSE06's, less the 0.06 eV that the coupling takes from the gap in r²SCAN on this structure.", "The remaining notes are on the crystal's structure and ground state.", "The crystal's relaxation moved far from the starting structure."], "on_the_method": {"known_error": "In our tests on ten ionic halides to which it gave 4 to 6 eV, HSE06 was 1.1 to 2.6 eV narrower than the measured band gap."}}, "run_times": {"this_property": ["HSE06 single point with band energies (14 atoms, 18 k-points, bands at 10 k-points): 27 s on 16 vCPUs (Intel Xeon).", "r²SCAN single point (14 atoms, 24 k-points): 15 s on 4 vCPUs (Intel Xeon).", "r²SCAN single point (14 atoms, 120 k-points): 9 s on 16 vCPUs (Intel Xeon).", "r²SCAN single point with band energies, 2 runs (14 atoms, 24 k-points): 11 s (bands at 64 k-points) and 13 s (bands at 85 k-points) on 16 vCPUs (Intel Xeon).", "r²SCAN single point with band energies (14 atoms, 24 k-points, bands at 27 k-points): 19 s on 4 vCPUs (Intel Xeon).", "r²SCAN+SOC single point with band energies (14 atoms, 24 k-points, with a search for the band edges over many further k-points): 48 s on 16 vCPUs (Intel Xeon).", "Together these used 31 vCPU-minutes.", "Of these, the runs added for a study of the band edges with spin–orbit coupling (methods run: r²SCAN, r²SCAN+SOC) used 24 vCPU-minutes.", "A calculation may also rest on runs that weren't added for it."]}}